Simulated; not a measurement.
{"formula": "Cs2TlF5", "space_group": "C2/m", "property": "band gap", "method": {"name": "HSE06, without phonons or spin–orbit coupling, but for the values that name the coupling", "program": "our DFT code"}, "notes": ["The change that spin–orbit coupling makes to the gap is from HSE06 made self-consistent with it."], "values": {"band_gap_eV": 5.05, "gap_type": "direct", "valence_top_at": "Γ", "conduction_bottom_at": "Γ", "least_direct_gap_eV": 5.05, "band_gap_with_spin_orbit_eV": 5.01, "least_direct_gap_with_spin_orbit_eV": 5.01}, "structure": {"cell": {"a": 14.717, "b": 6.436, "c": 8.101, "beta": 119.4}, "sites": [["Cs", "4i", 0.0274, 0, 0.7618], ["Cs", "4i", 0.3278, 0, 0.7205], ["Tl", "4i", 0.3181, 0, 0.2243], ["F", "4e", 0.25, 0.25, 0], ["F", "4i", 0.1678, 0, 0.2081], ["F", "4i", 0.4422, 0, 0.1605], ["F", "8j", 0.1296, 0.2538, 0.5705]], "relaxed_in": "r²SCAN", "starting_structure": "a guess, made by putting other elements into another crystal's structure, and relaxing or resizing it with learned potentials"}, "ground_state": {"method": "r²SCAN", "program": "our DFT code", "energy_above_hull_meV_per_atom": 0, "band_gap_eV": 3.85, "band_gap_with_spin_orbit_eV": 3.82, "magnetic_order": "none"}, "notes_on_the_results": {"notes": ["The remaining notes are on the crystal's structure and ground state.", "An estimate puts this formula's other structure higher. It rests on a stored DFT result in ABINIT's r²SCAN, shifted by a fit to the scale of our DFT code's r²SCAN. Only the shift depends on a structure that a learned potential relaxed."], "on_the_method": {"known_error": "In our tests on ten ionic halides to which it gave 4 to 6 eV, HSE06 was 1.1 to 2.6 eV narrower than the measured band gap."}}, "run_times": {"this_property": ["Our DFT code, HSE06 single point with band energies (16 atoms, 16 k-points, bands at 4 k-points): 13 s on 16 vCPUs (Intel Xeon).", "Our DFT code, HSE06 single point (16 atoms, 16 k-points): 11 s on 16 vCPUs (Intel Xeon).", "Our DFT code, HSE06+SOC single point (16 atoms, 16 k-points): 36 s on 16 vCPUs (AMD EPYC).", "Together these used 16 vCPU-minutes."]}}